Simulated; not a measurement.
{"formula": "YSc3Pt2", "space_group": "Pmc2_1", "property": "orbital make-up of the electronic states", "method": {"name": "r²SCAN, with Löwdin's projections of the states", "program": "our DFT code", "known_error": "In our tests on 61 crystals, our DFT code and VASP agreed within 0.05 eV on a centre and 1 point on a share nine times in ten, but another choice of orbitals often changes a share by 10 to 60% of itself, and typically moves a centre by 0.1 eV, or by 0.3 for an early metal's d and 0.7 for a metal's p."}, "notes": ["Our DFT code projects the states on free atoms' orbitals, made orthogonal by Löwdin's method, and our own script averages over energy, so counts and shares are approximate.", "A shell's centre is the mean energy of the middle 80% of its filled states, over all its element's atoms, and its marks are the means around their 10% and 90% points. Its count includes its share of the bonds, so a formally empty shell has one too.", "Energies are from the Fermi level, and states are counted down to −12 eV, or −17 for Y 4d and Sc 3d. A shell may have gaps between its marks, so its centre is a mean and needn't be a level. Weight in a distant band can pull a mark far out, and the centre too.", "Densities of states are of both spins, and are converged to about 5%, except beside narrow peaks and in dips. Those at the Fermi level are averaged over about 0.1 eV, so beside a steep edge they take in its tail.", "The rest of the states lies in shells that aren't named, such as most elements' outer s, or in no orbital, as between the atoms. Most metals' empty p shells aren't projected on, so their neighbours' counts and shares take in part of that weight.", "The d shells of Y and Sc are wide enough to take in part of the neighbours' states, so their weight in the filled states and at the Fermi level can be too high.", "These states are calculated without spin–orbit coupling, which would split Pt 5d."], "structure": {"cell": {"a": 4.534, "b": 8.357, "c": 6.792}, "sites": [["Y", "2a", 0, 0.0754, 0], ["Sc", "2a", 0, 0.3343, 0.3675], ["Sc", "2b", 0.5, 0.1846, 0.6548], ["Sc", "2b", 0.5, 0.4233, 0.0266], ["Pt", "2a", 0, 0.3514, 0.7627], ["Pt", "2b", 0.5, 0.157, 0.2639]], "relaxed_in": "r²SCAN", "starting_structure": "a calculated one from the Alexandria database"}, "values": {"filled_shells": {"Y 4d": {"electrons_per_atom": 2.1, "centre_eV": -2.05, "lower_mark_eV": -4.4, "upper_mark_eV": -0.2}, "Sc 3d": {"electrons_per_atom": 1.8, "centre_eV": -1.81, "lower_mark_eV": -4.2, "upper_mark_eV": -0.2}, "Pt 5d": {"electrons_per_atom": 8.9, "centre_eV": -3.73, "lower_mark_eV": -4.2, "upper_mark_eV": -3.3}}, "states_at_the_fermi_level_per_eV_per_atom": 0.92, "mean_states_per_eV_per_atom_in_ranges_from_the_fermi_level": {"−1.5 to 0 eV": 0.64, "−0.3 to 0 eV": 1.2, "0 to 0.3 eV": 0.85, "0 to 1.5 eV": 0.93}, "shares_at_the_fermi_level_percent": {"Sc 3d": 54, "Y 4d": 19, "Pt 5d": 4, "the rest": 23}, "states_at_the_fermi_level_per_eV_per_atom_of_its_element": {"Y 4d": 1.04, "Sc 3d": 1.0, "Pt 5d": 0.11}}, "ground_state": {"method": "r²SCAN", "program": "our DFT code", "energy_above_hull_meV_per_atom": 9, "magnetic_order": "none"}, "notes_on_the_results": {"notes": ["Within 1.5 eV of the Fermi level the density of states, per eV and atom and averaged over about 0.1 eV, is highest (1.91) at the upper end of that range. Within 1.5 eV of the Fermi level it is lowest (0.30) at −0.80 eV."]}, "run_times": {"this_property": ["Our DFT code, r²SCAN single point with density of states (12 atoms, 240 k-points, 1,200-point k-mesh for the density of states): 73 s on 16 vCPUs (AMD EPYC)."]}}